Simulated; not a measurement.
{"material": "amorphous Ge₃₁Se₆₉", "nominal_atomic_percent": {"Ge": 31.0, "Se": 69.0}, "how_its_cells_were_made": "A learned potential (a NEP) cooled 6 melts of about 100 atoms (starting temperature 1200 K) at 0.7 K/ps, under 0.3 GPa, and another, PET-MAD, annealed them. VASP, in r²SCAN+rVV10 without spin, then relaxed each glass's atoms and volume at 0 K. The melts were cooled under a load, which was chosen to bring six trial glasses near their measured densities. So fast a quench leaves more disorder than a real glass has, and the composition may really crystallise or unmix.", "cell": "Number 2 of 6. One cell's values scatter about the glass's.", "atoms_in_the_cell": {"Ge": 31, "Se": 69}, "structure": {"method": "A learned potential's quench, last relaxed in r²SCAN+rVV10 by our DFT code.", "cubic_cell_side_angstrom": 14.707, "positions_angstrom": {"Ge": [[11.77, 2.37, 0.13], [11.03, 3.39, 9.31], [8.58, 5.6, 0.59], [5.87, 5.82, 6.67], [10.71, 14.31, 9.26], [1.51, 8.72, 0.63], [0.57, 12.06, 14.07], [6.79, 10.78, 14.34], [11.22, 10.32, 3.94], [5.57, 10.64, 11.37], [12.36, 12.49, 11.97], [8.98, 12.66, 11.9], [0.99, 2.15, 8.68], [5.71, 13.88, 3.4], [8.23, 5.77, 9.17], [2.82, 2.67, 11.18], [11.57, 7.01, 9.6], [0.39, 3.27, 1.64], [4.73, 2.51, 4.92], [2.69, 10.03, 9.18], [8.75, 12.51, 2.27], [13.56, 0.09, 0.97], [6.35, 5.34, 3.34], [13.06, 8.42, 6.56], [14.51, 8.9, 8.51], [12.67, 1.29, 6.86], [3.4, 11.71, 1.62], [11.09, 7.59, 2.6], [0.87, 2.72, 5.22], [1.38, 5.95, 14.23], [0.91, 5.39, 10.44]], "Se": [[0.11, 6.95, 1.31], [6.3, 0.71, 5.08], [4.96, 7.03, 8.49], [5.99, 2.51, 12.55], [1.98, 3.71, 14.63], [14.67, 6.44, 12.44], [12.26, 4.96, 10.61], [8.91, 3.58, 1.74], [11.68, 10.44, 13.0], [13.32, 1.07, 13.55], [3.22, 10.57, 11.46], [0.36, 9.79, 13.53], [14.66, 13.06, 12.02], [2.78, 12.89, 14.36], [12.3, 10.62, 6.04], [4.81, 3.59, 2.81], [6.72, 6.79, 1.52], [11.56, 1.43, 10.51], [7.11, 12.03, 3.9], [5.19, 6.91, 4.72], [1.84, 10.14, 2.48], [0.39, 2.76, 10.95], [0.79, 4.01, 7.23], [8.44, 14.68, 1.33], [12.57, 9.4, 2.22], [7.65, 5.47, 13.08], [13.04, 8.7, 10.37], [8.96, 10.86, 0.54], [10.52, 6.96, 0.38], [5.2, 3.58, 6.99], [14.41, 0.28, 8.16], [10.7, 13.93, 12.99], [11.34, 6.95, 7.26], [2.74, 1.24, 5.3], [13.61, 1.43, 4.69], [12.18, 5.97, 4.04], [3.21, 1.47, 9.14], [8.19, 6.33, 6.88], [12.98, 4.18, 1.09], [3.98, 1.42, 12.88], [5.14, 10.17, 1.21], [1.11, 4.42, 3.61], [6.35, 10.3, 9.18], [4.5, 10.97, 7.92], [9.75, 10.39, 11.69], [6.62, 9.02, 12.73], [9.45, 8.75, 3.91], [9.39, 7.38, 10.46], [11.81, 3.47, 7.09], [0.82, 0.95, 1.97], [3.45, 13.18, 3.47], [6.47, 12.63, 12.73], [3.19, 4.96, 11.4], [6.04, 5.71, 10.09], [0.7, 11.13, 8.53], [8.7, 3.49, 9.59], [9.84, 2.95, 13.79], [3.26, 7.44, 14.4], [10.82, 12.6, 3.41], [8.44, 4.55, 4.02], [14.03, 7.19, 4.77], [5.71, 4.49, 13.93], [10.82, 14.48, 6.9], [11.53, 0.8, 1.96], [6.08, 14.5, 1.15], [8.45, 13.7, 9.83], [13.7, 12.45, 1.08], [1.91, 7.76, 8.82], [12.11, 12.45, 9.62]]}}, "density": {"method": "The volume that VASP's r²SCAN+rVV10 gave after the learned potential's quench.", "known_error": "It was about 4% under the measured density in 32 chalcogenide glasses and films.", "g_per_cm3": 4.02}, "thermal_conductivity": {"method": "Calculated by the harmonic theory of Allen and Feldman, in r²SCAN+rVV10 without spin, by our plane-wave PAW DFT code. That relaxed the cell's atoms again at its volume, to 0.003 eV/Å, and found its force constants by perturbation theory, at 300 eV and Γ. They were interpolated to 4×4×4 wavevectors, with the long-ranged forces of the Born charges. A mode's diffusivity sums its couplings to the others by the heat flux, and we gave that sum's delta function a Gaussian's standard deviation of 0.41 meV, which is four spacings of the lower half of the modes. The modes have Bose–Einstein statistics, and the structure is frozen at every temperature. Anharmonicity, the long free paths of sound waves, any electrons' heat and a film's interfaces are left out.", "known_error": "It usually reads low, and it failed its check on changes. For about 35 chalcogenide glasses and films at room temperature, it gave a median of about 0.75 of the measured value, and 0.6 to 1.15 for eight in ten. Most bulk selenides read about 0.7, as did Ge₂Sb₂Te₅, the best-measured film, while one laboratory's films and two Te-rich glasses mostly read high. It followed the changes among bulk Ge–Ga–Se glasses, but among like tellurides it did worse than assuming none. Other temperatures are unchecked, and many such glasses soften or crystallise below 600 K.", "at_300_k_w_per_m_k": 0.146, "along_x_y_and_z_at_300_k_w_per_m_k": [0.165, 0.132, 0.14], "by_temperature_w_per_m_k": {"100 K": 0.126, "150 K": 0.137, "200 K": 0.142, "250 K": 0.144, "300 K": 0.146, "400 K": 0.147, "500 K": 0.148, "600 K": 0.148}}, "dielectric_response": {"method": "Perturbation theory in r²SCAN+rVV10 by our DFT code, on one shifted k-point, with the ions' part from the harmonic modes at Γ. One soft mode can dominate that part in a cell.", "known_error": "These weren't checked against measurements, and defect levels in a quenched cell's gap can inflate them. In 99 chalcogenide cells the electronic constant was a median 6% above that of a method in VASP, and the static one 9%.", "electronic_dielectric_constant": 6.08, "static_dielectric_constant": 8.53, "mean_born_charges_e": {"Ge": 2.35, "Se": -1.06}}, "run_times": ["r²SCAN+rVV10 relaxation, perturbation theory with a field and Allen–Feldman sums in our DFT code (100 atoms): 830 s on 16 vCPUs (AMD EPYC)."]}